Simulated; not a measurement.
{"formula": "Ti3MnAl2", "space_group": "Cmmm", "property": "magnetocrystalline anisotropy and orbital moments", "method": {"name": "r²SCAN with spin–orbit coupling, in the projected form, by second variation, summed by tetrahedra, without the spins' canting", "program": "dft", "known_error": "On 20 ferromagnetic metals in our tests, given their measured structures and orders, it had the measured easy direction for 16 and the anisotropy constant within a factor of two for 10, but another order can reverse its sign. r²SCAN has no unique form for spins that can tilt. On 60 random magnets with small cells, in the DFT code but with smearing, older PAW data and coarser k-meshes, the spin–orbit part in its multicollinear form, which we trust less, differed from the projected form's by a median of 21%, and had the other sign for 6."}, "notes": ["The anisotropy is for 0 K, and includes the dipolar energy. We haven't tested the orbital moments against measurements."], "caution": "The crystal's structure or ground state is in some doubt; see the notes after the results.", "structure": {"cell": {"a": 4.423, "b": 13.212, "c": 6.165}, "sites": [["Ti", "4k", 0, 0, 0.2409], ["Ti", "8n", 0, 0.3268, 0.2309], ["Mn", "4i", 0, 0.1633, 0], ["Al", "2b", 0.5, 0, 0], ["Al", "2c", 0.5, 0, 0.5], ["Al", "4j", 0, 0.1644, 0.5]], "relaxed_in": "r²SCAN", "starting_structure": "a calculated one from the Alexandria database"}, "values": {"anisotropy_constant_MJ_per_m3": 0.013, "anisotropy_energy_meV_per_magnetic_atom": 0.0019, "easy_axis": "a", "hard_axis": "b", "direction_is_clear_of_the_k_point_error": true, "spin_magnetisation_T": 0.13, "orbital_moments_μB": {"spins along a": {"Ti1": -0.01, "Ti2": -0.01, "Mn": 0.002}, "spins along c": {"Ti1": -0.014, "Ti2": -0.01, "Mn": 0.005}}}, "ground_state": {"method": "r²SCAN", "program": "dft", "energy_above_hull_meV_per_atom": 96, "magnetic_order": "ferrimagnetic"}, "notes_on_the_results": {"notes": ["In the calculated order, spins are opposed in all of the Mn–Ti2 pairs at 2.59 Å and in all of the Mn–Ti1 pairs at 2.62 Å. An element's sites are numbered as they come in the structure. The real crystal's pattern can be another.", "Spin–orbit coupling is added to the collinear state by second variation. In r²SCAN the spin moments within atomic spheres are Ti1 0.42, Ti2 0.43, Mn −0.72 μB. The magnetic atoms are taken to be those of Ti1, Ti2 and Mn.", "The easiest direction is a. Spins along c cost 0.0019 meV per magnetic atom more, and along b, the hardest, 0.0045. The barrier between the first two is K = 0.0134 MJ/m³, to within about 0.0027 from the k-points and how they are summed.", "In meV per magnetic atom, the energy along c less that along a is made of +0.0028 from spin–orbit coupling in second variation with smearing, −0.0005 from removing the smearing and −0.0004 from the dipolar fields between the atoms (without a sample's shape). Half the change in each element's spin–orbit energy is Ti +0.0022, Mn +0.0006, Al +0.0001. That splits what two elements cause together equally between them, and would add up to the first part if second order were exact.", "Orbital moments are means over a site's atoms, projected on orthogonalised (Löwdin) atomic orbitals, in second variation, and positive where parallel to the atom's spin.", "The anisotropy field 2|K|/M would be 0.253 T and the hardness 0.98, but no field, magnetic hardness or energy product is given as a value where μ₀M is under 0.2 T.", "The dipolar part is summed over the spin density of the run without spin–orbit coupling. It leaves out each atom's field on itself, taking an atom to be all the points that lie nearest to it. With touching spheres as the atoms, it would be −0.0005 meV per magnetic atom, in place of −0.0004.", "In its projected form, r²SCAN sees the spin density only along the direction that is being tested, so a tilt of the spins away from that direction has no exchange field. Symmetry lets the spins cant when they lie along some of these directions. The projected form leaves out the energy of that canting, which can exceed the whole anisotropy, and reverse its sign.", "The finest k-mesh has 2,400 points. The directions' energies are summed on it by tetrahedra, which have no smearing but converge more slowly with the k-mesh. The density, the spin and orbital moments and the elements' shares have a Gaussian smearing of 0.1 eV. The PAW data and the cutoff, of 528 eV, are the defaults of the DFT code.", "The remaining notes are on the crystal's structure and ground state.", "DFT often gives a metal weak moments that the real one lacks, so this one's may not be real."]}, "run_times": {"this_property": ["r²SCAN single point (12 atoms, 300 k-points, spin-polarised): 39 s on 4 vCPUs (Intel Xeon).", "NumPy and SciPy, dipolar sum over the spin density: 6 s on 4 vCPUs (Intel Xeon).", "r²SCAN single point with force-theorem magnetic anisotropy, continued from the converged state (12 atoms, 300 k-points, 2,400-point k-mesh for the non-self-consistent bands, spin-polarised): 4.0 min on 4 vCPUs (Intel Xeon).", "Together these used 19 vCPU-minutes."]}}